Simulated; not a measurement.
{"formula": "RbFeIrO6", "space_group": "C2", "property": "Mössbauer parameters", "of": {"nucleus": "193Ir"}, "method": {"name": "r²SCAN", "program": "dft", "known_error": "These runs use the DFT code's usual PAW data, as the ground state did."}, "notes": ["The hyperfine field rests on the calculated magnetic order, leaves out its orbital and dipolar parts, which can be as large, and isn't given as a value. It has hardly been tested at this nucleus, and may be several times off.", "Spin–orbit coupling is left out, which can move the gradients at and beside Ir. In our tests it moved some heavy elements' by next to nothing, and Bi's in Bi₂Se₃ by over half.", "The gradients are those of the magnetic state, whose order, uneven filling of the orbitals or slight distortion can give a site a gradient or an asymmetry that the structure's symmetry forbids.", "The gradient at Ir depends on how its open d shell is filled, which spin–orbit coupling, left out here, can change. In our tests on four salts of Fe with nearly degenerate d orbitals, the splittings were mostly 1.6 to 3 times too large.", "Where the asymmetry is near 1, the signs and Vzz's axis say little.", "The remaining notes are on the crystal's structure and ground state.", "The magnetic orders were compared without spin–orbit coupling, which is strong on Ir, and can change which is lowest.", "r²SCAN+U can choose the wrong magnetic order, or give one to a crystal that really has none."], "caution": "The crystal's structure or ground state is in some doubt; see the notes after the results.", "values": {"sites": {"Ir": {"isomer_shift_mm_per_s": 1.59, "quadrupole_splitting_mm_per_s": -3.83, "Vzz_1e21_V_per_m2": -22.0, "asymmetry": 0.9, "Vzz_axis": "at 59° to its shortest bond (to O)", "contact_hyperfine_field_T": null}}}, "structure": {"cell": {"a": 5.328, "b": 8.645, "c": 6.219, "beta": 92.78}, "sites": [["Rb", "2a", 0, 0, 0], ["Fe", "2b", 0, 0.6812, 0.5], ["Ir", "2b", 0, 0.3386, 0.5], ["O", "4c", 0.1034, 0.5183, 0.6707], ["O", "4c", 0.1849, 0.2209, 0.687], ["O", "4c", 0.1969, 0.8215, 0.6591]], "relaxed_in": "r²SCAN+U (U = 2.5 eV on Fe)", "starting_structure": "a calculated one from the Alexandria database"}, "ground_state": {"method": "r²SCAN+U", "program": "dft", "energy_above_hull_meV_per_atom": 100, "magnetic_order": "ferrimagnetic", "kind_of_order_is_decided_in_this_method": false}, "notes_on_the_results": {"notes": ["The parameters are for atoms at rest. Velocities are for the γ ray of 73 keV. They are calculated without the U, on the structure and in the magnetic order that r²SCAN+U gave. The splitting has the sign of eQVzz, for the ground level's tabulated quadrupole moment Q of +751 mb (Stone, IAEA, INDC(NDS)-0833, 2021).", "At Ir the calculation gives a contact hyperfine field of +61.8 T, counted as positive along the crystal's net spin moment.", "By Löwdin's projections in the DFT code, Ir's d orbitals hold 6.46 electrons, and dxy + dx²−y² − (dxz + dyz)/2 − dz² is −0.20, with z along the axis of Vzz. These counts move charge from anions to cations, so they compare only between sites with like neighbours, and to about 0.03 electron. A positive imbalance makes Vzz more positive, but uneven p orbitals, which aren't counted, often outweigh it.", "The isomer shift is against Ir metal, from the density at the nucleus by a straight line that is fitted to the measured shifts of 7 sites. So few sites make the known error itself unsure, and five of them are complex ions, which we calculated in salts of our own choice.", "The remaining notes are on the crystal's structure and ground state.", "The crystal's relaxation began in space group P312 with 9 atoms in the primitive cell, and didn't keep that symmetry.", "The magnetic order is undecided, since the lowest states are too close to rank with confidence.", "The electrons with a U may settle in several states, and this is the lowest that a search found in this cell.", "The crystal has moments on Ir, which has no U, and in our tests on such compounds the gap in r²SCAN+U was typically a third of HSE06's.", "We don't give the band gap with spin–orbit coupling, which is in doubt."]}, "run_times": {"this_property": ["r²SCAN single point with electric field gradients (9 atoms, 252 k-points, spin-polarised): 1.9 min on 4 vCPUs (Intel Xeon).", "r²SCAN single point (9 atoms, 60 k-points, spin-polarised): 52 s on 4 vCPUs (Intel Xeon).", "r²SCAN single point, 2 runs (9 atoms, 252 k-points, spin-polarised): 39 to 49 s each on 16 vCPUs (Intel Xeon).", "Together these used 34 vCPU-minutes."]}}